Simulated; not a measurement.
{"material": "amorphous Ta₈₄Si₁₆ oxide", "nominal_atomic_percent": {"O": 70.76, "Si": 4.68, "Ta": 24.56}, "how_its_cells_were_made": "The learned potential PET-MAD-S 1.6 cooled 6 melts of about 98 atoms (starting temperature 4100 to 4400 K) at 90 to 98 K/ps, with its pressure corrected to DFT's, to 45% of their starting temperature, and then to 300 K in a few ps. VASP, in r²SCAN+rVV10 without spin, then relaxed each glass's atoms and volume at 0 K. Springs kept the hot anions from pairing. So fast a quench leaves more disorder than a real glass has, and the composition may really crystallise or unmix.", "cell": "Number 4 of 6. One cell's values scatter about the glass's.", "atoms_in_the_cell": {"O": 70, "Si": 5, "Ta": 24}, "structure": {"method": "A learned potential's quench, last relaxed in r²SCAN+rVV10 by our DFT code.", "cubic_cell_side_angstrom": 11.4, "positions_angstrom": {"O": [[0.04, 3.71, 6.5], [7.03, 11.23, 0.58], [10.9, 8.86, 1.22], [2.27, 1.52, 10.89], [5.86, 6.36, 9.91], [7.52, 3.48, 2.65], [1.37, 7.95, 5.98], [10.59, 4.24, 9.95], [1.98, 7.5, 0.15], [1.88, 1.54, 6.8], [4.58, 1.13, 0.49], [2.22, 10.48, 7.34], [1.13, 8.57, 3.26], [1.14, 10.55, 10.14], [3.41, 4.04, 0.63], [1.28, 2.63, 1.76], [9.54, 2.59, 8.11], [9.96, 8.82, 3.84], [9.65, 1.92, 2.29], [7.24, 5.92, 1.4], [6.73, 6.97, 5.04], [6.49, 1.21, 9.83], [4.07, 4.63, 6.34], [8.06, 4.32, 9.47], [3.56, 10.95, 4.87], [8.61, 11.35, 8.67], [5.87, 8.84, 1.0], [0.46, 5.91, 4.53], [8.5, 2.03, 5.18], [4.87, 7.5, 7.19], [3.6, 8.56, 9.3], [10.51, 0.88, 6.54], [9.99, 4.21, 3.71], [5.36, 3.44, 9.03], [7.12, 9.21, 3.99], [0.28, 2.13, 4.1], [11.33, 10.89, 2.93], [3.63, 7.05, 4.83], [11.37, 0.78, 0.45], [8.79, 6.46, 3.5], [4.04, 2.61, 2.92], [7.8, 7.78, 10.79], [2.38, 6.1, 2.64], [6.18, 1.33, 3.67], [9.31, 10.49, 11.06], [4.34, 1.26, 8.1], [5.46, 10.14, 9.95], [8.28, 11.35, 2.93], [6.85, 1.88, 7.4], [0.3, 1.45, 9.23], [5.21, 4.91, 4.14], [10.72, 9.8, 7.1], [8.92, 8.01, 6.39], [10.39, 6.81, 10.92], [4.22, 1.83, 5.38], [8.21, 10.79, 6.32], [3.29, 9.96, 0.23], [7.09, 8.88, 8.2], [5.23, 10.71, 2.4], [2.77, 0.58, 2.37], [1.02, 8.19, 8.96], [9.03, 2.13, 10.65], [6.5, 5.35, 7.09], [0.99, 5.14, 0.21], [2.16, 4.02, 4.41], [8.41, 8.8, 1.55], [9.65, 8.79, 9.28], [9.85, 4.77, 0.98], [4.85, 10.38, 7.09], [4.44, 6.55, 0.65]], "Si": [[5.73, 1.9, 8.6], [11.11, 9.28, 2.78], [0.92, 0.71, 10.55], [9.34, 3.31, 9.56], [10.85, 5.3, 11.19]], "Ta": [[4.27, 0.65, 3.48], [9.5, 8.52, 11.23], [0.2, 2.02, 7.43], [8.54, 1.11, 6.88], [5.21, 9.03, 8.26], [11.37, 1.28, 2.32], [8.38, 7.93, 4.6], [7.19, 9.97, 2.26], [3.96, 3.65, 4.71], [0.23, 3.93, 4.64], [5.15, 6.22, 5.72], [6.27, 7.08, 0.33], [3.02, 2.26, 1.11], [7.96, 1.76, 3.42], [1.81, 7.14, 4.25], [3.49, 0.37, 6.63], [2.69, 5.82, 0.88], [8.7, 4.92, 2.43], [0.98, 9.09, 7.36], [8.17, 0.45, 10.5], [5.0, 10.72, 0.28], [6.43, 4.95, 8.84], [2.18, 8.93, 10.42], [8.86, 9.42, 7.72]]}}, "density": {"method": "The volume that VASP's r²SCAN+rVV10 gave after the learned potential's quench.", "known_error": "It was 4% from the measured density (root mean square) in 45 oxide glasses and dense films.", "g_per_cm3": 6.28}, "thermal_conductivity": {"method": "Calculated by the harmonic theory of Allen and Feldman, in r²SCAN+rVV10 without spin, by our plane-wave PAW DFT code. That relaxed the cell's atoms again at its volume, to 0.003 eV/Å, and found its force constants by perturbation theory, at 500 eV and Γ. They were interpolated to 4×4×4 wavevectors, with the long-ranged forces of the Born charges. A mode's diffusivity sums its couplings to the others by the heat flux, and we gave that sum's delta function a Gaussian's standard deviation of 1.1 meV, which is four spacings of the lower half of the modes. The modes have Bose–Einstein statistics, and the structure is frozen at every temperature. Anharmonicity, the long free paths of sound waves, any electrons' heat and a film's interfaces are left out.", "known_error": "It usually reads low, and it failed its check on films. For about 55 bulk oxide glasses at room temperature, it gave a median 0.8 of the measured value, and 0.65 to 1.1 for eight in ten. About a quarter of those were measured as diffusivities, which we multiplied by our own heat capacities. For 19 oxide and nitride films the median was 0.8 too, but that range was 0.5 to 1.6, and it predicted the changes between one laboratory's films no better than assuming none. In–Zn and In–Ga–Zn oxides read 0.45 to 0.75, and no oxide of Hf or Zr could be checked. Other temperatures are nearly unchecked, and the cold values can be much lower still, as Si₃N₄'s was at 100 K.", "at_300_k_w_per_m_k": 0.638, "along_x_y_and_z_at_300_k_w_per_m_k": [0.659, 0.644, 0.611], "by_temperature_w_per_m_k": {"100 K": 0.354, "150 K": 0.465, "200 K": 0.54, "250 K": 0.596, "300 K": 0.638, "400 K": 0.696, "500 K": 0.732, "600 K": 0.755}}, "dielectric_response": {"method": "Perturbation theory in r²SCAN+rVV10 by our DFT code, on a shifted 2×2×2 mesh, with the ions' part from the harmonic modes at Γ. One soft mode can dominate that part in a cell.", "known_error": "These weren't themselves checked against measurements. In 356 oxide cells both constants were a median 2% above those of a method in VASP, whose static constant erred by about 25% against measured oxides. That one was 1.6 to 1.8 times too high for five of nine films with much La or Zr, and only 0.4 to 0.6 of the four highest measured constants, those of Nb₂O₅, SrTa₂O₆, LaLuO₃ and a bismuth borate.", "electronic_dielectric_constant": 3.72, "static_dielectric_constant": 13.0, "mean_born_charges_e": {"O": -2.36, "Si": 4.18, "Ta": 6.01}}, "run_times": ["r²SCAN+rVV10 relaxation, perturbation theory with a field and Allen–Feldman sums in our DFT code (99 atoms): 615 s on 16 vCPUs (AMD EPYC)."]}